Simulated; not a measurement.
{"formula": "ZrSe", "space_group": "Pnma", "property": "electric field gradients and quadrupole couplings", "method": {"name": "r²SCAN", "program": "dft", "known_error": "In our tests on 74 crystals, 83 quadrupole couplings of various elements lay typically 10% from the measured ones, and within 25% four times in five, though small ones can be far off."}, "notes": ["The gradients are for atoms at rest. Vzz is the tensor's principal value of largest size. A coupling is the size of eQVzz/h, for the isotope's tabulated quadrupole moment Q (Stone, IAEA, INDC(NDS)-0833, 2021)."], "caution": "Some of these results are doubtful; see the notes after them.", "structure": {"cell": {"a": 7.129, "b": 3.555, "c": 6.483}, "sites": [["Zr", "4c", 0.0063, 0.25, 0.2005], ["Se", "4c", 0.2187, 0.25, 0.5763]], "relaxed_in": "r²SCAN", "starting_structure": "a guess, made by putting other elements into a known structure and scaling its cell"}, "values": {"sites": {"Zr": {"Vzz_1e21_V_per_m2": -1.22, "asymmetry": 0.67, "Vzz_axis": "at 77° to its shortest bond (to Se)", "isotope": "91Zr", "quadrupole_coupling_size_MHz": 5.19, "highest_NQR_line_MHz": 1.45}, "Se": {"Vzz_1e21_V_per_m2": 3.91, "asymmetry": 0.42}}}, "ground_state": {"method": "r²SCAN", "program": "dft", "energy_above_hull_meV_per_atom": 82, "magnetic_order": "none"}, "notes_on_the_results": {"notes": ["At Se, a coarser mesh of k-points may change the gradient by up to a quarter, or by 0.04 × 10²¹ V/m² where it is small.", "The remaining notes are on the crystal's structure and ground state.", "The crystal lies 82 meV per atom above another structure of this formula, one from the Materials Project in space group P-6m2."]}, "run_times": {"this_property": ["r²SCAN single point with electric field gradients, 2 runs (8 atoms): 13 s (1,092 k-points) and 20 s (2,304 k-points) on 16 vCPUs (AMD EPYC)."]}}